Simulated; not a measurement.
{"series": "A free film of HfO2 with faces that come from the fluorite cube's {100}, 6 layers of cations thick, at its crystal's own lattice, with 2 × (NH3 taken up) on each face of the cell", "what_changes": "the phase and its face", "about": "These values are gathered from the members' own records, and the series may have further members that aren't given here. A pair of members is compared in the methods that have both. The methods disagree on it if two put it in opposite orders, each by more than any stated margin, and it's otherwise too close to tell if one is within that margin. Signs are counted likewise. A percentage is null where the mean size is within the margin. Agreement between methods doesn't show that they're right.", "quantities": [{"quantity": "the mean surface energy of its two faces, against free NH3 at 0 K, in J/m²", "methods_and_checks": ["Single points, in VASP unless another code is named, on r²SCAN+rVV10 structures that the learned potential PET-MAD searched, at 0 K with static nuclei. One-shot HSE06 is HSE06's energy and levels on r²SCAN+rVV10's orbitals, without self-consistency. r²SCAN+rVV10's adsorption energies of water, with no vibrations, against 10 heats measured on oxides' powders: 39% off on average (our mark is 25%), and 10 are too large in size; the changes between them are 59% off (mark 50%), and 26 of 33 go the right way. This missed our marks. r²SCAN+rVV10's adsorption energies of water and ammonia, with no vibrations, against 6 from thermal desorption off single faces of TiO2 and MgO: 24% off on average (our mark is 25%), and 5 are too large in size; the changes between them are 40% off (mark 50%), and 6 of 6 go the right way. This met our marks. r²SCAN+rVV10's surface energies with water, against 7 measured on powders: 62% off on average (our mark is 25%), and 0 are too large in size; the changes between them are 92% off (mark 50%), and 13 of 17 go the right way. This missed our marks. A search with twice the effort, from another seed, found a lower form, by over 0.02 J/m², in 3 of 34 films with an ending or moved ions that keep their phase. The largest gain was 0.09 J/m², or 8% of their mean surface energy. The records give the forms so found, but a film with no such start may have missed as much."], "members": [{"member": "antipolar orthorhombic (Pbca), (100)", "note": "The first empty level of the film lies so near the vacuum's that it may be a state of the vacuum. The bare film that its change counts from is only metastable, 0.37 J/m² over one that has left the phase, in r²SCAN+rVV10.", "r²SCAN+rVV10": 0.558, "r²SCAN": 0.546, "PBEsol": 0.373, "LDA": 0.067, "one-shot HSE06": 0.648, "HSE06": 0.639}, {"member": "monoclinic (P2₁/c), (001)", "note": "The first empty level of the film lies so near the vacuum's that it may be a state of the vacuum.", "r²SCAN+rVV10": 0.452, "r²SCAN": 0.442, "PBEsol": 0.313, "LDA": 0.034, "one-shot HSE06": 0.518, "HSE06": 0.512}, {"member": "monoclinic (P2₁/c), (010)", "r²SCAN+rVV10": 0.741, "r²SCAN": 0.729, "PBEsol": 0.607, "LDA": 0.34, "one-shot HSE06": 0.808, "HSE06": 0.802}, {"member": "monoclinic (P2₁/c), (100)", "note": "The first empty level of the film lies so near the vacuum's that it may be a state of the vacuum.", "r²SCAN+rVV10": 0.522, "r²SCAN": 0.52, "PBEsol": 0.369, "LDA": 0.091, "one-shot HSE06": 0.63, "HSE06": 0.623}, {"member": "polar orthorhombic (Pca2₁), (001)", "note": "It has left its phase, as it was cut, and its middle fits the monoclinic (P2₁/c) crystal. The first empty level of the film lies so near the vacuum's that it may be a state of the vacuum."}, {"member": "polar orthorhombic (Pca2₁), (010)", "note": "The first empty level of the film lies so near the vacuum's that it may be a state of the vacuum. The bare film that its change counts from is only metastable, 0.44 J/m² over one that has left the phase, in r²SCAN+rVV10.", "r²SCAN+rVV10": 0.513, "r²SCAN": 0.509, "PBEsol": 0.337, "LDA": 0.03, "one-shot HSE06": 0.619, "HSE06": 0.611}, {"member": "polar orthorhombic (Pca2₁), (100)", "note": "A film that we count as having left this phase is 0.07 J/m² lower in r²SCAN+rVV10. The first empty level of the film lies so near the vacuum's that it may be a state of the vacuum. The bare film that its change counts from is only metastable, 0.06 J/m² over one that has left the phase, in r²SCAN+rVV10.", "r²SCAN+rVV10": 0.617, "r²SCAN": 0.556, "PBEsol": 0.475, "LDA": 0.269, "one-shot HSE06": 0.611, "HSE06": 0.601}, {"member": "tetragonal (P4₂/nmc), (001)", "note": "A film that we count as having left this phase is 0.41 J/m² lower in r²SCAN+rVV10. The first empty level of the film lies so near the vacuum's that it may be a state of the vacuum. Any faces with which it leaves its phase are passed over, so its faces needn't be those that it has at other thicknesses. The bare film that its change counts from is only metastable, 0.19 J/m² over one that has left the phase, in r²SCAN+rVV10.", "r²SCAN+rVV10": 0.588, "r²SCAN": 0.557, "PBEsol": 0.448, "LDA": 0.195, "one-shot HSE06": 0.664, "HSE06": 0.655}, {"member": "tetragonal (P4₂/nmc), (110)", "note": "A film that we count as having left this phase is 0.89 J/m² lower in r²SCAN+rVV10. Any faces with which it leaves its phase are passed over, so its faces needn't be those that it has at other thicknesses.", "r²SCAN+rVV10": 0.993, "r²SCAN": 0.98, "PBEsol": 0.813, "LDA": 0.503, "one-shot HSE06": 1.07, "HSE06": 1.062}], "agreement": {"margin": 0.02, "all methods": {"on_each_member's_sign": {"agree": 8, "disagree": 0}, "on_each_pair's_order": {"agree": 20, "disagree": 4, "too_close_to_tell": 4}}, "r²SCAN against r²SCAN+rVV10": {"on_each_member's_sign": {"agree": 8, "disagree": 0}, "on_each_pair's_order": {"agree": 24, "disagree": 0, "too_close_to_tell": 4}, "mean_difference": -0.0181, "mean_absolute_difference_as_percent_of_the_mean_size": 2.9, "mean_absolute_difference_in_changes_between_members_as_percent_of_their_mean_size": 10.6}, "PBEsol against r²SCAN+rVV10": {"on_each_member's_sign": {"agree": 8, "disagree": 0}, "on_each_pair's_order": {"agree": 26, "disagree": 0, "too_close_to_tell": 2}, "mean_difference": -0.156, "mean_absolute_difference_as_percent_of_the_mean_size": 25.1, "mean_absolute_difference_in_changes_between_members_as_percent_of_their_mean_size": 13.0}, "LDA against r²SCAN+rVV10": {"on_each_member's_sign": {"agree": 8, "disagree": 0}, "on_each_pair's_order": {"agree": 25, "disagree": 1, "too_close_to_tell": 2}, "mean_difference": -0.432, "mean_absolute_difference_as_percent_of_the_mean_size": 69.3, "mean_absolute_difference_in_changes_between_members_as_percent_of_their_mean_size": 33.3}, "one-shot HSE06 against r²SCAN+rVV10": {"on_each_member's_sign": {"agree": 8, "disagree": 0}, "on_each_pair's_order": {"agree": 21, "disagree": 2, "too_close_to_tell": 5}, "mean_difference": 0.073, "mean_absolute_difference_as_percent_of_the_mean_size": 12.0, "mean_absolute_difference_in_changes_between_members_as_percent_of_their_mean_size": 20.4}, "HSE06 against r²SCAN+rVV10": {"on_each_member's_sign": {"agree": 8, "disagree": 0}, "on_each_pair's_order": {"agree": 21, "disagree": 3, "too_close_to_tell": 4}, "mean_difference": 0.0651, "mean_absolute_difference_as_percent_of_the_mean_size": 11.1, "mean_absolute_difference_in_changes_between_members_as_percent_of_their_mean_size": 20.4}}}, {"quantity": "the film's energy over the compound's usual crystal, against free NH3 at 0 K, in meV per cation", "methods_and_checks": ["Single points, in VASP unless another code is named, on r²SCAN+rVV10 structures that the learned potential PET-MAD searched, at 0 K with static nuclei. One-shot HSE06 is HSE06's energy and levels on r²SCAN+rVV10's orbitals, without self-consistency. r²SCAN+rVV10's adsorption energies of water, with no vibrations, against 10 heats measured on oxides' powders: 39% off on average (our mark is 25%), and 10 are too large in size; the changes between them are 59% off (mark 50%), and 26 of 33 go the right way. This missed our marks. r²SCAN+rVV10's adsorption energies of water and ammonia, with no vibrations, against 6 from thermal desorption off single faces of TiO2 and MgO: 24% off on average (our mark is 25%), and 5 are too large in size; the changes between them are 40% off (mark 50%), and 6 of 6 go the right way. This met our marks. r²SCAN+rVV10's surface energies with water, against 7 measured on powders: 62% off on average (our mark is 25%), and 0 are too large in size; the changes between them are 92% off (mark 50%), and 13 of 17 go the right way. This missed our marks. A search with twice the effort, from another seed, found a lower form, by over 0.02 J/m², in 3 of 34 films with an ending or moved ions that keep their phase. The largest gain was 0.09 J/m², or 8% of their mean surface energy. The records give the forms so found, but a film with no such start may have missed as much."], "members": [{"member": "antipolar orthorhombic (Pbca), (100)", "note": "The first empty level of the film lies so near the vacuum's that it may be a state of the vacuum. The bare film that its change counts from is only metastable, 0.37 J/m² over one that has left the phase, in r²SCAN+rVV10.", "r²SCAN+rVV10": 176.5, "r²SCAN": 193.4, "PBEsol": 144.4, "LDA": 47.3, "one-shot HSE06": 234.1, "HSE06": 232.5}, {"member": "monoclinic (P2₁/c), (001)", "note": "The first empty level of the film lies so near the vacuum's that it may be a state of the vacuum.", "r²SCAN+rVV10": 124.0, "r²SCAN": 121.1, "PBEsol": 85.8, "LDA": 9.3, "one-shot HSE06": 142.2, "HSE06": 140.4}, {"member": "monoclinic (P2₁/c), (010)", "r²SCAN+rVV10": 203.1, "r²SCAN": 199.9, "PBEsol": 166.5, "LDA": 93.1, "one-shot HSE06": 221.6, "HSE06": 219.7}, {"member": "monoclinic (P2₁/c), (100)", "note": "The first empty level of the film lies so near the vacuum's that it may be a state of the vacuum.", "r²SCAN+rVV10": 147.7, "r²SCAN": 147.1, "PBEsol": 104.3, "LDA": 25.6, "one-shot HSE06": 178.3, "HSE06": 176.2}, {"member": "polar orthorhombic (Pca2₁), (001)", "note": "It has left its phase, as it was cut, and its middle fits the monoclinic (P2₁/c) crystal. The first empty level of the film lies so near the vacuum's that it may be a state of the vacuum.", "r²SCAN+rVV10": 198.9, "r²SCAN": 205.9, "PBEsol": 153.7, "LDA": 47.0, "one-shot HSE06": 231.1, "HSE06": 228.7}, {"member": "polar orthorhombic (Pca2₁), (010)", "note": "The first empty level of the film lies so near the vacuum's that it may be a state of the vacuum. The bare film that its change counts from is only metastable, 0.44 J/m² over one that has left the phase, in r²SCAN+rVV10.", "r²SCAN+rVV10": 185.3, "r²SCAN": 201.1, "PBEsol": 152.3, "LDA": 56.7, "one-shot HSE06": 241.3, "HSE06": 239.7}, {"member": "polar orthorhombic (Pca2₁), (100)", "note": "A film that we count as having left this phase is 0.07 J/m² lower in r²SCAN+rVV10. The first empty level of the film lies so near the vacuum's that it may be a state of the vacuum. The bare film that its change counts from is only metastable, 0.06 J/m² over one that has left the phase, in r²SCAN+rVV10.", "r²SCAN+rVV10": 207.0, "r²SCAN": 207.9, "PBEsol": 184.7, "LDA": 119.2, "one-shot HSE06": 232.4, "HSE06": 230.5}, {"member": "tetragonal (P4₂/nmc), (001)", "note": "A film that we count as having left this phase is 0.41 J/m² lower in r²SCAN+rVV10. The first empty level of the film lies so near the vacuum's that it may be a state of the vacuum. Any faces with which it leaves its phase are passed over, so its faces needn't be those that it has at other thicknesses. The bare film that its change counts from is only metastable, 0.19 J/m² over one that has left the phase, in r²SCAN+rVV10.", "r²SCAN+rVV10": 283.3, "r²SCAN": 294.8, "PBEsol": 253.3, "LDA": 166.1, "one-shot HSE06": 331.1, "HSE06": 328.0}, {"member": "tetragonal (P4₂/nmc), (110)", "note": "A film that we count as having left this phase is 0.89 J/m² lower in r²SCAN+rVV10. Any faces with which it leaves its phase are passed over, so its faces needn't be those that it has at other thicknesses.", "r²SCAN+rVV10": 396.5, "r²SCAN": 412.7, "PBEsol": 354.8, "LDA": 250.6, "one-shot HSE06": 445.0, "HSE06": 441.9}], "agreement": {"margin": 3.0, "all methods": {"on_each_member's_sign": {"agree": 9, "disagree": 0}, "on_each_pair's_order": {"agree": 28, "disagree": 6, "too_close_to_tell": 2}}, "r²SCAN against r²SCAN+rVV10": {"on_each_member's_sign": {"agree": 9, "disagree": 0}, "on_each_pair's_order": {"agree": 33, "disagree": 1, "too_close_to_tell": 2}, "mean_difference": 6.84, "mean_absolute_difference_as_percent_of_the_mean_size": 3.9, "mean_absolute_difference_in_changes_between_members_as_percent_of_their_mean_size": 11.5}, "PBEsol against r²SCAN+rVV10": {"on_each_member's_sign": {"agree": 9, "disagree": 0}, "on_each_pair's_order": {"agree": 35, "disagree": 0, "too_close_to_tell": 1}, "mean_difference": -35.8, "mean_absolute_difference_as_percent_of_the_mean_size": 16.8, "mean_absolute_difference_in_changes_between_members_as_percent_of_their_mean_size": 9.9}, "LDA against r²SCAN+rVV10": {"on_each_member's_sign": {"agree": 9, "disagree": 0}, "on_each_pair's_order": {"agree": 34, "disagree": 1, "too_close_to_tell": 1}, "mean_difference": -123.0, "mean_absolute_difference_as_percent_of_the_mean_size": 57.6, "mean_absolute_difference_in_changes_between_members_as_percent_of_their_mean_size": 25.7}, "one-shot HSE06 against r²SCAN+rVV10": {"on_each_member's_sign": {"agree": 9, "disagree": 0}, "on_each_pair's_order": {"agree": 28, "disagree": 5, "too_close_to_tell": 3}, "mean_difference": 37.2, "mean_absolute_difference_as_percent_of_the_mean_size": 17.4, "mean_absolute_difference_in_changes_between_members_as_percent_of_their_mean_size": 21.2}, "HSE06 against r²SCAN+rVV10": {"on_each_member's_sign": {"agree": 9, "disagree": 0}, "on_each_pair's_order": {"agree": 28, "disagree": 6, "too_close_to_tell": 2}, "mean_difference": 35.0, "mean_absolute_difference_as_percent_of_the_mean_size": 16.4, "mean_absolute_difference_in_changes_between_members_as_percent_of_their_mean_size": 21.1}}}, {"quantity": "the film's gap, in eV", "methods_and_checks": ["Single points, in VASP unless another code is named, on r²SCAN+rVV10 structures that the learned potential PET-MAD searched, at 0 K with static nuclei. One-shot HSE06 is HSE06's energy and levels on r²SCAN+rVV10's orbitals, without self-consistency. The crystals' ionisation energies in HSE06, one-shot or self-consistent, against 9 from photoemission on oxides and GaN: 7% off on average (our mark is 10%), and 3 are too large in size; the changes between them are 71% off (mark 50%), and 24 of 27 go the right way. This missed our marks. A search with twice the effort, from another seed, found a lower form, by over 0.02 J/m², in 3 of 34 films with an ending or moved ions that keep their phase. The largest gain was 0.09 J/m², or 8% of their mean surface energy. The records give the forms so found, but a film with no such start may have missed as much. With hydrogen on the faces, the levels depend on which of several nearly tied arrangements is lowest. In 33 of our first 94 watered films with several forms, those within 0.1 eV of each other differed by over 0.5 eV in the vacuum's step, and by up to 1.9 eV, or 30% of an ionisation energy. One-shot gaps are wider than self-consistent ones by 10% in TiO2, 32% in CeO2, and within 5% of them in our other compounds that had both."], "members": [{"member": "antipolar orthorhombic (Pbca), (100)", "note": "The first empty level of the film lies so near the vacuum's that it may be a state of the vacuum. The bare film that its change counts from is only metastable, 0.37 J/m² over one that has left the phase, in r²SCAN+rVV10.", "r²SCAN+rVV10": 4.15, "one-shot HSE06": 4.77, "HSE06": 4.67}, {"member": "monoclinic (P2₁/c), (001)", "note": "The first empty level of the film lies so near the vacuum's that it may be a state of the vacuum.", "r²SCAN+rVV10": 3.78, "one-shot HSE06": 4.39, "HSE06": 4.3}, {"member": "monoclinic (P2₁/c), (010)", "r²SCAN+rVV10": 3.98, "one-shot HSE06": 4.68, "HSE06": 4.58}, {"member": "monoclinic (P2₁/c), (100)", "note": "The first empty level of the film lies so near the vacuum's that it may be a state of the vacuum.", "r²SCAN+rVV10": 4.05, "one-shot HSE06": 4.68, "HSE06": 4.58}, {"member": "polar orthorhombic (Pca2₁), (001)", "note": "It has left its phase, as it was cut, and its middle fits the monoclinic (P2₁/c) crystal. The first empty level of the film lies so near the vacuum's that it may be a state of the vacuum.", "r²SCAN+rVV10": 3.86, "one-shot HSE06": 4.51, "HSE06": 4.41}, {"member": "polar orthorhombic (Pca2₁), (010)", "note": "The first empty level of the film lies so near the vacuum's that it may be a state of the vacuum. The bare film that its change counts from is only metastable, 0.44 J/m² over one that has left the phase, in r²SCAN+rVV10.", "r²SCAN+rVV10": 4.12, "one-shot HSE06": 4.74, "HSE06": 4.65}, {"member": "polar orthorhombic (Pca2₁), (100)", "note": "A film that we count as having left this phase is 0.07 J/m² lower in r²SCAN+rVV10. The first empty level of the film lies so near the vacuum's that it may be a state of the vacuum. The bare film that its change counts from is only metastable, 0.06 J/m² over one that has left the phase, in r²SCAN+rVV10.", "r²SCAN+rVV10": 3.91, "one-shot HSE06": 4.54, "HSE06": 4.44}, {"member": "tetragonal (P4₂/nmc), (001)", "note": "A film that we count as having left this phase is 0.41 J/m² lower in r²SCAN+rVV10. The first empty level of the film lies so near the vacuum's that it may be a state of the vacuum. Any faces with which it leaves its phase are passed over, so its faces needn't be those that it has at other thicknesses. The bare film that its change counts from is only metastable, 0.19 J/m² over one that has left the phase, in r²SCAN+rVV10.", "r²SCAN+rVV10": 3.78, "one-shot HSE06": 4.45, "HSE06": 4.35}, {"member": "tetragonal (P4₂/nmc), (110)", "note": "A film that we count as having left this phase is 0.89 J/m² lower in r²SCAN+rVV10. Any faces with which it leaves its phase are passed over, so its faces needn't be those that it has at other thicknesses.", "r²SCAN+rVV10": 4.11, "one-shot HSE06": 5.01, "HSE06": 4.8}], "agreement": {"margin": 0.05, "all methods": {"on_each_member's_sign": {"agree": 9, "disagree": 0}, "on_each_pair's_order": {"agree": 30, "disagree": 0, "too_close_to_tell": 6}}, "one-shot HSE06 against r²SCAN+rVV10": {"on_each_member's_sign": {"agree": 9, "disagree": 0}, "on_each_pair's_order": {"agree": 30, "disagree": 0, "too_close_to_tell": 6}, "mean_difference": 0.67, "mean_absolute_difference_as_percent_of_the_mean_size": 16.9, "mean_absolute_difference_in_changes_between_members_as_percent_of_their_mean_size": 48.4}, "HSE06 against r²SCAN+rVV10": {"on_each_member's_sign": {"agree": 9, "disagree": 0}, "on_each_pair's_order": {"agree": 30, "disagree": 0, "too_close_to_tell": 6}, "mean_difference": 0.56, "mean_absolute_difference_as_percent_of_the_mean_size": 14.1, "mean_absolute_difference_in_changes_between_members_as_percent_of_their_mean_size": 32.5}}}, {"quantity": "the crystal's ionisation energy through the film's faces, as their mean, in eV", "methods_and_checks": ["Single points, in VASP unless another code is named, on r²SCAN+rVV10 structures that the learned potential PET-MAD searched, at 0 K with static nuclei. One-shot HSE06 is HSE06's energy and levels on r²SCAN+rVV10's orbitals, without self-consistency. The crystals' ionisation energies in HSE06, one-shot or self-consistent, against 9 from photoemission on oxides and GaN: 7% off on average (our mark is 10%), and 3 are too large in size; the changes between them are 71% off (mark 50%), and 24 of 27 go the right way. This missed our marks. A search with twice the effort, from another seed, found a lower form, by over 0.02 J/m², in 3 of 34 films with an ending or moved ions that keep their phase. The largest gain was 0.09 J/m², or 8% of their mean surface energy. The records give the forms so found, but a film with no such start may have missed as much. With hydrogen on the faces, the levels depend on which of several nearly tied arrangements is lowest. In 33 of our first 94 watered films with several forms, those within 0.1 eV of each other differed by over 0.5 eV in the vacuum's step, and by up to 1.9 eV, or 30% of an ionisation energy. One-shot gaps are wider than self-consistent ones by 10% in TiO2, 32% in CeO2, and within 5% of them in our other compounds that had both."], "members": [{"member": "antipolar orthorhombic (Pbca), (100)", "note": "The first empty level of the film lies so near the vacuum's that it may be a state of the vacuum. The bare film that its change counts from is only metastable, 0.37 J/m² over one that has left the phase, in r²SCAN+rVV10.", "r²SCAN+rVV10": 4.63, "one-shot HSE06": 5.39, "HSE06": 5.3}, {"member": "monoclinic (P2₁/c), (001)", "note": "The first empty level of the film lies so near the vacuum's that it may be a state of the vacuum.", "r²SCAN+rVV10": 4.55, "one-shot HSE06": 5.29, "HSE06": 5.21}, {"member": "monoclinic (P2₁/c), (010)", "r²SCAN+rVV10": 4.72, "one-shot HSE06": 5.45, "HSE06": 5.37}, {"member": "monoclinic (P2₁/c), (100)", "note": "The first empty level of the film lies so near the vacuum's that it may be a state of the vacuum.", "r²SCAN+rVV10": 4.44, "one-shot HSE06": 5.18, "HSE06": 5.1}, {"member": "polar orthorhombic (Pca2₁), (001)", "note": "It has left its phase, as it was cut, and its middle fits the monoclinic (P2₁/c) crystal. The first empty level of the film lies so near the vacuum's that it may be a state of the vacuum."}, {"member": "polar orthorhombic (Pca2₁), (010)", "note": "The first empty level of the film lies so near the vacuum's that it may be a state of the vacuum. The bare film that its change counts from is only metastable, 0.44 J/m² over one that has left the phase, in r²SCAN+rVV10.", "r²SCAN+rVV10": 4.52, "one-shot HSE06": 5.27, "HSE06": 5.19}, {"member": "polar orthorhombic (Pca2₁), (100)", "note": "A film that we count as having left this phase is 0.07 J/m² lower in r²SCAN+rVV10. The first empty level of the film lies so near the vacuum's that it may be a state of the vacuum. The bare film that its change counts from is only metastable, 0.06 J/m² over one that has left the phase, in r²SCAN+rVV10.", "r²SCAN+rVV10": 4.27, "one-shot HSE06": 5.02, "HSE06": 4.95}, {"member": "tetragonal (P4₂/nmc), (001)", "note": "A film that we count as having left this phase is 0.41 J/m² lower in r²SCAN+rVV10. The first empty level of the film lies so near the vacuum's that it may be a state of the vacuum. Any faces with which it leaves its phase are passed over, so its faces needn't be those that it has at other thicknesses. The bare film that its change counts from is only metastable, 0.19 J/m² over one that has left the phase, in r²SCAN+rVV10.", "r²SCAN+rVV10": 4.63, "one-shot HSE06": 5.35, "HSE06": 5.28}, {"member": "tetragonal (P4₂/nmc), (110)", "note": "A film that we count as having left this phase is 0.89 J/m² lower in r²SCAN+rVV10. Any faces with which it leaves its phase are passed over, so its faces needn't be those that it has at other thicknesses.", "r²SCAN+rVV10": 5.53, "one-shot HSE06": 6.24, "HSE06": 6.2}], "agreement": {"margin": 0.05, "all methods": {"on_each_member's_sign": {"agree": 8, "disagree": 0}, "on_each_pair's_order": {"agree": 26, "disagree": 0, "too_close_to_tell": 2}}, "one-shot HSE06 against r²SCAN+rVV10": {"on_each_member's_sign": {"agree": 8, "disagree": 0}, "on_each_pair's_order": {"agree": 26, "disagree": 0, "too_close_to_tell": 2}, "mean_difference": 0.737, "mean_absolute_difference_as_percent_of_the_mean_size": 15.8, "mean_absolute_difference_in_changes_between_members_as_percent_of_their_mean_size": 5.3}, "HSE06 against r²SCAN+rVV10": {"on_each_member's_sign": {"agree": 8, "disagree": 0}, "on_each_pair's_order": {"agree": 26, "disagree": 0, "too_close_to_tell": 2}, "mean_difference": 0.664, "mean_absolute_difference_as_percent_of_the_mean_size": 14.2, "mean_absolute_difference_in_changes_between_members_as_percent_of_their_mean_size": 3.3}}}, {"quantity": "the energy of the change from the bare film, against free NH3 at 0 K, in eV for each (NH3 taken up)", "methods_and_checks": ["Single points, in VASP unless another code is named, on r²SCAN+rVV10 structures that the learned potential PET-MAD searched, at 0 K with static nuclei. One-shot HSE06 is HSE06's energy and levels on r²SCAN+rVV10's orbitals, without self-consistency. r²SCAN+rVV10's adsorption energies of water, with no vibrations, against 10 heats measured on oxides' powders: 39% off on average (our mark is 25%), and 10 are too large in size; the changes between them are 59% off (mark 50%), and 26 of 33 go the right way. This missed our marks. r²SCAN+rVV10's adsorption energies of water and ammonia, with no vibrations, against 6 from thermal desorption off single faces of TiO2 and MgO: 24% off on average (our mark is 25%), and 5 are too large in size; the changes between them are 40% off (mark 50%), and 6 of 6 go the right way. This met our marks. r²SCAN+rVV10's surface energies with water, against 7 measured on powders: 62% off on average (our mark is 25%), and 0 are too large in size; the changes between them are 92% off (mark 50%), and 13 of 17 go the right way. This missed our marks. A search with twice the effort, from another seed, found a lower form, by over 0.02 J/m², in 3 of 34 films with an ending or moved ions that keep their phase. The largest gain was 0.09 J/m², or 8% of their mean surface energy. The records give the forms so found, but a film with no such start may have missed as much."], "members": [{"member": "antipolar orthorhombic (Pbca), (100)", "note": "The first empty level of the film lies so near the vacuum's that it may be a state of the vacuum. The bare film that its change counts from is only metastable, 0.37 J/m² over one that has left the phase, in r²SCAN+rVV10.", "r²SCAN+rVV10": -1.488, "r²SCAN": -1.285, "PBEsol": -1.292, "LDA": -1.724, "one-shot HSE06": -1.075, "HSE06": -1.077}, {"member": "monoclinic (P2₁/c), (001)", "note": "The first empty level of the film lies so near the vacuum's that it may be a state of the vacuum.", "r²SCAN+rVV10": -1.301, "r²SCAN": -1.091, "PBEsol": -1.14, "LDA": -1.608, "one-shot HSE06": -0.904, "HSE06": -0.905}, {"member": "monoclinic (P2₁/c), (010)", "r²SCAN+rVV10": -0.867, "r²SCAN": -0.686, "PBEsol": -0.716, "LDA": -1.145, "one-shot HSE06": -0.513, "HSE06": -0.518}, {"member": "monoclinic (P2₁/c), (100)", "note": "The first empty level of the film lies so near the vacuum's that it may be a state of the vacuum.", "r²SCAN+rVV10": -1.426, "r²SCAN": -1.227, "PBEsol": -1.228, "LDA": -1.651, "one-shot HSE06": -1.015, "HSE06": -1.018}, {"member": "polar orthorhombic (Pca2₁), (010)", "note": "The first empty level of the film lies so near the vacuum's that it may be a state of the vacuum. The bare film that its change counts from is only metastable, 0.44 J/m² over one that has left the phase, in r²SCAN+rVV10.", "r²SCAN+rVV10": -1.492, "r²SCAN": -1.291, "PBEsol": -1.296, "LDA": -1.726, "one-shot HSE06": -1.08, "HSE06": -1.082}, {"member": "polar orthorhombic (Pca2₁), (100)", "note": "A film that we count as having left this phase is 0.07 J/m² lower in r²SCAN+rVV10. The first empty level of the film lies so near the vacuum's that it may be a state of the vacuum. The bare film that its change counts from is only metastable, 0.06 J/m² over one that has left the phase, in r²SCAN+rVV10.", "r²SCAN+rVV10": -1.08, "r²SCAN": -0.903, "PBEsol": -0.913, "LDA": -1.296, "one-shot HSE06": -0.726, "HSE06": -0.728}, {"member": "tetragonal (P4₂/nmc), (001)", "note": "A film that we count as having left this phase is 0.41 J/m² lower in r²SCAN+rVV10. The first empty level of the film lies so near the vacuum's that it may be a state of the vacuum. Any faces with which it leaves its phase are passed over, so its faces needn't be those that it has at other thicknesses. The bare film that its change counts from is only metastable, 0.19 J/m² over one that has left the phase, in r²SCAN+rVV10.", "r²SCAN+rVV10": -0.941, "r²SCAN": -0.737, "PBEsol": -0.79, "LDA": -1.232, "one-shot HSE06": -0.53, "HSE06": -0.535}, {"member": "tetragonal (P4₂/nmc), (110)", "note": "A film that we count as having left this phase is 0.89 J/m² lower in r²SCAN+rVV10. Any faces with which it leaves its phase are passed over, so its faces needn't be those that it has at other thicknesses.", "r²SCAN+rVV10": -1.049, "r²SCAN": -0.828, "PBEsol": -0.901, "LDA": -1.421, "one-shot HSE06": -0.646, "HSE06": -0.65}], "agreement": {"margin": 0.03, "all methods": {"on_each_member's_sign": {"agree": 8, "disagree": 0}, "on_each_pair's_order": {"agree": 25, "disagree": 1, "too_close_to_tell": 2}}, "r²SCAN against r²SCAN+rVV10": {"on_each_member's_sign": {"agree": 8, "disagree": 0}, "on_each_pair's_order": {"agree": 27, "disagree": 0, "too_close_to_tell": 1}, "mean_difference": 0.199, "mean_absolute_difference_as_percent_of_the_mean_size": 16.5, "mean_absolute_difference_in_changes_between_members_as_percent_of_their_mean_size": 5.6}, "PBEsol against r²SCAN+rVV10": {"on_each_member's_sign": {"agree": 8, "disagree": 0}, "on_each_pair's_order": {"agree": 26, "disagree": 0, "too_close_to_tell": 2}, "mean_difference": 0.171, "mean_absolute_difference_as_percent_of_the_mean_size": 14.2, "mean_absolute_difference_in_changes_between_members_as_percent_of_their_mean_size": 8.5}, "LDA against r²SCAN+rVV10": {"on_each_member's_sign": {"agree": 8, "disagree": 0}, "on_each_pair's_order": {"agree": 26, "disagree": 1, "too_close_to_tell": 1}, "mean_difference": -0.27, "mean_absolute_difference_as_percent_of_the_mean_size": 22.4, "mean_absolute_difference_in_changes_between_members_as_percent_of_their_mean_size": 20.3}, "one-shot HSE06 against r²SCAN+rVV10": {"on_each_member's_sign": {"agree": 8, "disagree": 0}, "on_each_pair's_order": {"agree": 26, "disagree": 0, "too_close_to_tell": 2}, "mean_difference": 0.394, "mean_absolute_difference_as_percent_of_the_mean_size": 32.7, "mean_absolute_difference_in_changes_between_members_as_percent_of_their_mean_size": 8.9}, "HSE06 against r²SCAN+rVV10": {"on_each_member's_sign": {"agree": 8, "disagree": 0}, "on_each_pair's_order": {"agree": 26, "disagree": 0, "too_close_to_tell": 2}, "mean_difference": 0.391, "mean_absolute_difference_as_percent_of_the_mean_size": 32.5, "mean_absolute_difference_in_changes_between_members_as_percent_of_their_mean_size": 9.1}}}, {"quantity": "the mean surface stress, in N/m", "methods_and_checks": ["Single points, in VASP unless another code is named, on r²SCAN+rVV10 structures that the learned potential PET-MAD searched, at 0 K with static nuclei. One-shot HSE06 is HSE06's energy and levels on r²SCAN+rVV10's orbitals, without self-consistency. It hasn't been checked against measurements. A search with twice the effort, from another seed, found a lower form, by over 0.02 J/m², in 3 of 34 films with an ending or moved ions that keep their phase. The largest gain was 0.09 J/m², or 8% of their mean surface energy. The records give the forms so found, but a film with no such start may have missed as much."], "members": [{"member": "antipolar orthorhombic (Pbca), (100)", "note": "The first empty level of the film lies so near the vacuum's that it may be a state of the vacuum. The bare film that its change counts from is only metastable, 0.37 J/m² over one that has left the phase, in r²SCAN+rVV10.", "r²SCAN+rVV10": -1.34}, {"member": "monoclinic (P2₁/c), (001)", "note": "The first empty level of the film lies so near the vacuum's that it may be a state of the vacuum.", "r²SCAN+rVV10": -0.97}, {"member": "monoclinic (P2₁/c), (010)", "r²SCAN+rVV10": -0.64}, {"member": "monoclinic (P2₁/c), (100)", "note": "The first empty level of the film lies so near the vacuum's that it may be a state of the vacuum.", "r²SCAN+rVV10": -0.09}, {"member": "polar orthorhombic (Pca2₁), (001)", "note": "It has left its phase, as it was cut, and its middle fits the monoclinic (P2₁/c) crystal. The first empty level of the film lies so near the vacuum's that it may be a state of the vacuum."}, {"member": "polar orthorhombic (Pca2₁), (010)", "note": "The first empty level of the film lies so near the vacuum's that it may be a state of the vacuum. The bare film that its change counts from is only metastable, 0.44 J/m² over one that has left the phase, in r²SCAN+rVV10.", "r²SCAN+rVV10": -1.11}, {"member": "polar orthorhombic (Pca2₁), (100)", "note": "A film that we count as having left this phase is 0.07 J/m² lower in r²SCAN+rVV10. The first empty level of the film lies so near the vacuum's that it may be a state of the vacuum. The bare film that its change counts from is only metastable, 0.06 J/m² over one that has left the phase, in r²SCAN+rVV10.", "r²SCAN+rVV10": -0.87}, {"member": "tetragonal (P4₂/nmc), (001)", "note": "A film that we count as having left this phase is 0.41 J/m² lower in r²SCAN+rVV10. The first empty level of the film lies so near the vacuum's that it may be a state of the vacuum. Any faces with which it leaves its phase are passed over, so its faces needn't be those that it has at other thicknesses. The bare film that its change counts from is only metastable, 0.19 J/m² over one that has left the phase, in r²SCAN+rVV10.", "r²SCAN+rVV10": -0.65}, {"member": "tetragonal (P4₂/nmc), (110)", "note": "A film that we count as having left this phase is 0.89 J/m² lower in r²SCAN+rVV10. Any faces with which it leaves its phase are passed over, so its faces needn't be those that it has at other thicknesses.", "r²SCAN+rVV10": -1.89}]}, {"quantity": "the polar shift in the film's middle, as a percentage of the crystal's", "methods_and_checks": ["Single points, in VASP unless another code is named, on r²SCAN+rVV10 structures that the learned potential PET-MAD searched, at 0 K with static nuclei. One-shot HSE06 is HSE06's energy and levels on r²SCAN+rVV10's orbitals, without self-consistency. It hasn't been checked against measurements. A search with twice the effort, from another seed, found a lower form, by over 0.02 J/m², in 3 of 34 films with an ending or moved ions that keep their phase. The largest gain was 0.09 J/m², or 8% of their mean surface energy. The records give the forms so found, but a film with no such start may have missed as much. With hydrogen on the faces, the levels depend on which of several nearly tied arrangements is lowest. In 33 of our first 94 watered films with several forms, those within 0.1 eV of each other differed by over 0.5 eV in the vacuum's step, and by up to 1.9 eV, or 30% of an ionisation energy."], "members": [{"member": "polar orthorhombic (Pca2₁), (001)", "note": "It has left its phase, as it was cut, and its middle fits the monoclinic (P2₁/c) crystal. The first empty level of the film lies so near the vacuum's that it may be a state of the vacuum."}, {"member": "polar orthorhombic (Pca2₁), (010)", "note": "The first empty level of the film lies so near the vacuum's that it may be a state of the vacuum. The bare film that its change counts from is only metastable, 0.44 J/m² over one that has left the phase, in r²SCAN+rVV10.", "r²SCAN+rVV10": 103.0}, {"member": "polar orthorhombic (Pca2₁), (100)", "note": "A film that we count as having left this phase is 0.07 J/m² lower in r²SCAN+rVV10. The first empty level of the film lies so near the vacuum's that it may be a state of the vacuum. The bare film that its change counts from is only metastable, 0.06 J/m² over one that has left the phase, in r²SCAN+rVV10.", "r²SCAN+rVV10": 85.0}]}]}